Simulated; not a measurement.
{"material": "ScCu on Ge(111)", "family": "metallic compounds on silicon and germanium", "design": {"semiconductor": "Ge", "face": "(111)", "contact": "ScCu"}, "name": "ScCu on Ge(111)", "semiconductor": "Ge", "semiconductor_face": "(111)", "contact": "ScCu", "contact_structure": "relaxed from COD 1523972", "contact_space_group": "Pm-3m", "spin": "none, so any magnetic order is left out", "terminating_element": null, "segregated_element": null, "method": "Periodic cells of alternating semiconductor and contact, each with two interfaces and its own orientation of the contact, which takes the strain. The learned potential PET-MAD chose each cell's endings and arrangement. Our DFT code then relaxed all but the semiconductor's middle in r²SCAN (PAW, 480 eV). A barrier joins r²SCAN's Fermi level to the bulk's HSE06 band edges through the electrostatic potential in that middle, with spin–orbit coupling in the valence edge. It and the interface energy are means of the cell's two interfaces. The interface energy is against the bulk semiconductor and the strained contact, whose strain energy is the learned potential's, at the chemical potentials given, which are in the middle of any range that is left free, and against the pure element for any added atoms. That with no reservoir has each cell at the potentials that favour it least, of those that the two crystals allow. A relaxation has settled once its forces are under 0.12 eV/Å and the next step promises under 0.03 eV, or once they are under 0.35 eV/Å and two steps have gained under 0.03 eV.", "check_against_measurements": {"summary": "This method failed its comparison with measurements on such contacts. Against published barriers of 12 compound contacts on Si and Ge, half of them sputtered nitrides and most with one reading, it was 0.30 eV off (root mean square). The difference between two contacts was 0.36 eV off, which is worse than the 0.26 eV of predicting none, and had the right sign in only 7 of 18 pairs that differ by 0.2 eV or more. Three of the nitrides, including the worst miss, had an amorphous layer at the interface, which the calculation lacks, but it fails without them too. SiGe and interface energies are unchecked. So these values are this method's, and aren't known to be a real contact's.", "properties": {}}, "known_limit": "In the comparison with measurements, six of the seven contacts on Ge whose electron barriers were calculated under 0.35 eV measure 0.49 to 0.60 eV. So a low calculated electron barrier on Ge, or a high one for holes, is probably not a real contact's.", "notes": ["every interface is clean and at 0 K; the search lets the outer 3 to 4 Å of each crystal mix, which for a reactive metal can take up most or all of the contact, as that may be only 11 Å thick", "the search is short and can miss the lowest arrangement, and the barriers have no image lowering or band bending", "the k-mesh is shifted to leave out the zone's centre, so states at a band's very edge aren't sampled; a negative barrier means that the Fermi level lies in the band, and its size is rough", "VASP supplied the band edges' small steps from the k-mesh to the true extrema, and the spin–orbit shift"], "caution": "Some of these results are doubtful; see the notes after them.", "electron_barrier_eV": 0.18, "hole_barrier_eV": 0.47, "hse06_band_gap_eV": 0.65, "interface_energy_J_per_m2": -0.99, "interface_energy_with_no_reservoir_J_per_m2": -0.7, "values_are": "means over the cells", "cells_without_a_result": 0, "barrier_standard_error_eV": 0.14, "barrier_standard_error_is": "from the 0.14 eV by which such a contact's cells usually scatter", "chemical_potentials_against_the_elements_eV": {"Ge": 0.0, "Sc": -0.29, "Cu": -0.29}, "cells": [{"contact_face": "(111)", "contact_strains_percent": [1.2, 1.2], "area_angstrom2": 55.8, "formula": "Cu16Ge56Sc23", "electron_barrier_eV": 0.18, "hole_barrier_eV": 0.47, "interface_energy_J_per_m2": -0.99, "depth_of_the_deepest_atom_whose_bonding_differs_from_the_bulks_angstrom": 4.1, "k_mesh": [4, 4, 1], "largest_force_eV_per_angstrom": 0.067, "relaxation_settled": true, "thickest_mixed_layer_angstrom": 1.9, "contact_atoms": 39, "contact_atoms_over_3.6_angstrom_from_the_semiconductors": 15, "structure_from_the_learned_potential": {"lattice_angstrom": [[8.027, 0.0, 0.0], [-4.013, 6.951, 0.0], [-2.413, 0.641, 35.179]], "species": ["Cu", "Cu", "Cu", "Sc", "Sc", "Sc", "Cu", "Cu", "Ge", "Ge", "Ge", "Sc", "Ge", "Sc", "Sc", "Sc", "Ge", "Ge", "Ge", "Ge", "Ge", "Ge", "Ge", "Ge", "Ge", "Ge", "Ge", "Ge", "Ge", "Ge", "Ge", "Ge", "Ge", "Ge", "Ge", "Ge", "Ge", "Ge", "Ge", "Ge", "Ge", "Ge", "Ge", "Ge", "Ge", "Ge", "Ge", "Ge", "Ge", "Ge", "Ge", "Ge", "Ge", "Ge", "Ge", "Ge", "Ge", "Ge", "Ge", "Ge", "Ge", "Ge", "Ge", "Ge", "Sc", "Sc", "Sc", "Ge", "Sc", "Ge", "Ge", "Ge", "Cu", "Cu", "Sc", "Sc", "Sc", "Cu", "Cu", "Cu", "Sc", "Sc", "Sc", "Cu", "Cu", "Cu", "Sc", "Sc", "Sc", "Cu", "Cu", "Cu", "Sc", "Sc", "Sc"], "cartesian_positions_angstrom": [[1.674, 4.136, -14.93], [5.745, 1.727, -14.884], [-2.155, 6.356, -14.832], [4.427, 4.114, -13.854], [0.537, 1.719, -13.69], [0.421, 6.418, -13.655], [-0.897, 4.168, -13.168], [3.257, 1.817, -12.969], [6.088, 2.088, -12.444], [1.917, 3.954, -12.427], [-2.345, 6.059, -12.263], [3.047, 6.516, -11.629], [4.468, 0.644, -11.016], [4.323, 3.585, -10.762], [1.826, 1.308, -10.569], [-0.06, 4.795, -10.612], [3.896, 6.915, -8.88], [2.077, 3.495, -8.802], [-1.898, 3.5, -8.746], [4.009, 0.094, -8.588], [4.076, 4.67, -7.81], [6.074, 1.217, -7.783], [1.887, 1.171, -7.768], [0.075, 4.655, -7.769], [2.007, 1.158, -5.325], [0.0, 4.634, -5.325], [6.02, 1.158, -5.325], [4.013, 4.634, -5.325], [4.013, 2.317, -4.506], [2.007, 5.793, -4.506], [0.0, 2.317, -4.506], [-2.007, 5.793, -4.506], [4.013, 2.317, -2.048], [2.007, 5.793, -2.048], [0.0, 2.317, -2.048], [-2.007, 5.793, -2.048], [-2.007, 3.476, -1.229], [-4.013, 6.951, -1.229], [2.007, 3.476, -1.229], [0.0, 6.951, -1.229], [6.02, 3.476, 1.229], [4.013, 6.951, 1.229], [2.007, 3.476, 1.229], [0.0, 6.951, 1.229], [0.0, 4.634, 2.048], [2.007, 1.158, 2.048], [4.013, 4.634, 2.048], [6.02, 1.158, 2.048], [0.0, 4.634, 4.506], [2.007, 1.158, 4.506], [4.013, 4.634, 4.506], [6.02, 1.158, 4.506], [2.007, 5.793, 5.325], [4.013, 2.317, 5.325], [-2.007, 5.793, 5.325], [0.0, 2.317, 5.325], [2.024, 5.865, 7.769], [-2.084, 5.688, 7.769], [3.982, 2.384, 7.785], [-0.004, 2.391, 7.812], [3.919, 0.033, 8.587], [2.036, 3.581, 8.75], [0.015, 0.068, 8.798], [5.98, 3.354, 8.879], [1.814, 5.834, 10.608], [-2.24, 5.709, 10.579], [1.048, 2.067, 10.769], [3.662, 0.718, 11.01], [5.888, 2.412, 11.628], [-0.423, 4.455, 12.272], [7.546, 0.155, 12.426], [3.224, 2.81, 12.48], [2.044, 0.248, 12.986], [1.935, 4.76, 13.136], [0.654, 7.029, 13.659], [4.783, 4.797, 13.676], [0.635, 2.398, 13.868], [-0.596, 4.771, 14.838], [3.369, 2.331, 14.91], [3.268, 6.986, 14.936], [2.058, 4.691, 15.87], [2.008, 0.072, 15.835], [6.016, 2.409, 15.827], [0.667, 2.397, 16.584], [4.686, 4.715, 16.445], [4.733, 0.078, 16.435], [7.371, 0.099, 17.626], [3.355, 2.337, 17.598], [-0.641, 4.732, 17.556], [2.007, 4.705, 18.62], [2.034, 0.061, 18.764], [6.06, 2.404, 18.686], [0.686, 2.407, 19.383], [4.699, 4.674, 19.265], [4.707, 0.092, 19.365]]}, "structure_relaxed_in_r2scan": {"lattice_angstrom": [[8.027, 0.0, 0.0], [-4.013, 6.951, 0.0], [-2.42, 0.663, 35.151]], "species": ["Cu", "Cu", "Cu", "Sc", "Sc", "Sc", "Cu", "Cu", "Ge", "Ge", "Ge", "Sc", "Ge", "Sc", "Sc", "Sc", "Ge", "Ge", "Ge", "Ge", "Ge", "Ge", "Ge", "Ge", "Ge", "Ge", "Ge", "Ge", "Ge", "Ge", "Ge", "Ge", "Ge", "Ge", "Ge", "Ge", "Ge", "Ge", "Ge", "Ge", "Ge", "Ge", "Ge", "Ge", "Ge", "Ge", "Ge", "Ge", "Ge", "Ge", "Ge", "Ge", "Ge", "Ge", "Ge", "Ge", "Ge", "Ge", "Ge", "Ge", "Ge", "Ge", "Ge", "Ge", "Sc", "Sc", "Sc", "Ge", "Sc", "Ge", "Ge", "Ge", "Cu", "Cu", "Sc", "Sc", "Sc", "Cu", "Cu", "Cu", "Sc", "Sc", "Sc", "Cu", "Cu", "Cu", "Sc", "Sc", "Sc", "Cu", "Cu", "Cu", "Sc", "Sc", "Sc"], "cartesian_positions_angstrom": [[1.657, 4.123, -14.935], [5.766, 1.719, -14.828], [-2.146, 6.328, -14.829], [4.43, 4.106, -13.848], [0.555, 1.702, -13.708], [0.427, 6.432, -13.644], [-0.892, 4.165, -13.191], [3.249, 1.858, -12.974], [6.171, 2.129, -12.365], [1.893, 4.005, -12.433], [-2.342, 6.03, -12.246], [3.065, 6.522, -11.658], [4.473, 0.702, -11.042], [4.323, 3.591, -10.736], [1.798, 1.331, -10.611], [-0.084, 4.858, -10.648], [3.9, 6.888, -8.867], [2.099, 3.46, -8.772], [-1.862, 3.486, -8.72], [3.991, 0.095, -8.612], [4.104, 4.651, -7.799], [6.062, 1.193, -7.784], [1.859, 1.149, -7.768], [0.104, 4.646, -7.769], [2.007, 1.158, -5.325], [0.0, 4.634, -5.325], [6.02, 1.158, -5.325], [4.013, 4.634, -5.325], [4.013, 2.317, -4.506], [2.007, 5.793, -4.506], [0.0, 2.317, -4.506], [-2.007, 5.793, -4.506], [4.013, 2.317, -2.048], [2.007, 5.793, -2.048], [0.0, 2.317, -2.048], [-2.007, 5.793, -2.048], [-2.007, 3.476, -1.229], [-4.013, 6.951, -1.229], [2.007, 3.476, -1.229], [0.0, 6.951, -1.229], [6.02, 3.476, 1.229], [4.013, 6.951, 1.229], [2.007, 3.476, 1.229], [0.0, 6.951, 1.229], [0.0, 4.634, 2.048], [2.007, 1.158, 2.048], [4.013, 4.634, 2.048], [6.02, 1.158, 2.048], [0.0, 4.634, 4.506], [2.007, 1.158, 4.506], [4.013, 4.634, 4.506], [6.02, 1.158, 4.506], [2.007, 5.793, 5.325], [4.013, 2.317, 5.325], [-2.007, 5.793, 5.325], [0.0, 2.317, 5.325], [2.035, 5.876, 7.761], [-2.082, 5.659, 7.769], [3.964, 2.353, 7.787], [-0.003, 2.402, 7.802], [3.894, 0.011, 8.613], [2.03, 3.607, 8.722], [0.026, 0.06, 8.76], [5.963, 3.338, 8.887], [1.751, 5.858, 10.63], [-2.264, 5.693, 10.623], [1.048, 2.09, 10.761], [3.612, 0.744, 11.037], [5.882, 2.417, 11.693], [-0.413, 4.445, 12.272], [7.502, 0.148, 12.417], [3.204, 2.847, 12.49], [2.016, 0.267, 13.001], [1.939, 4.775, 13.146], [0.643, 7.036, 13.674], [4.807, 4.79, 13.694], [0.621, 2.375, 13.878], [-0.561, 4.77, 14.827], [3.379, 2.336, 14.919], [3.252, 6.977, 14.934], [2.075, 4.672, 15.866], [2.016, 0.067, 15.835], [6.025, 2.406, 15.808], [0.67, 2.394, 16.586], [4.694, 4.705, 16.425], [4.759, 0.05, 16.408], [7.363, 0.107, 17.611], [3.381, 2.325, 17.606], [-0.639, 4.726, 17.547], [1.995, 4.722, 18.609], [2.024, 0.054, 18.789], [6.099, 2.405, 18.7], [0.716, 2.405, 19.376], [4.695, 4.679, 19.249], [4.702, 0.088, 19.372]]}}], "notes_on_the_results": {"notes": ["at electron barriers under 0.28 eV the Fermi level is inside r²SCAN's own conduction band, whose electrons may hold the barrier up", "in its cell the two crystals have mixed, so the interface isn't abrupt: the barrier there is that of the mixed layer found, and not of the contact's own crystal and face, and the interface energy includes the heat of that reaction, as far as this thin cell and short search let it go", "the search could add or remove atoms at the chemical potentials given, as if from a reservoir, and the interface energy includes what that gained; had the two crystals been their only source, with pure elements left over, the same cells would give −0.70 J/m², or less if those elements reacted in turn"]}, "run_times": ["structure search with the learned potential PET-MAD (95 atoms): 525 s on 16 vCPUs (AMD EPYC).", "r²SCAN relaxation in our DFT code (95 atoms): 94 s on 16 vCPUs (Intel Xeon).", "r²SCAN single point in our DFT code (95 atoms): 317 s on 16 vCPUs (AMD EPYC)."]}